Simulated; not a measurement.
{"formula": "K2NaCrF6", "space_group": "Fm-3m", "property": "infrared spectrum", "method": {"name": "r²SCAN+U (U = 1 eV on Cr), from the harmonic vibrations at Γ and the Born charges, with those charges from Berry phases, and with the electronic permittivity in HSE06", "program": "dft", "known_error": "In our tests of r²SCAN on 200 measured infrared and Raman lines of 41 crystals, half of the frequencies were within 1.6% and nine in ten within 7%, soft ones worst, but no intensity was compared with a measurement; none of those tests was on a magnet."}, "notes": ["In our tests HSE06's electronic permittivity was 5% below the measured one in MnO, and 7 to 25% below PBEsol+U's in four oxides.", "By symmetry, the optical modes are A1g + Eg + 2T2g, seen in Raman spectra alone; 4T1u, seen in infrared spectra alone; and T1g + T2u, seen in neither.", "Only a few kinds of bond are examined in naming a mode's motion, so it may also stretch others.", "The lines are at their harmonic, transverse frequencies, and a negative one is imaginary. Stability away from Γ wasn't calculated. Intensities are areas, averaged over directions and for a mole of the formula as it's written. A relative one has the largest as 100, and is null where symmetry forbids the line. Only the main shares of the kinetic energy are given.", "The remaining notes are on the crystal's structure and ground state.", "In our tests on five chlorides and bromides, the gap in r²SCAN with a U was up to 1.5 eV too narrow. We have tested no fluoride, whose gap may be several eV too narrow.", "r²SCAN+U can choose the wrong magnetic order, or give one to a crystal that really has none."], "caution": "Some of these results are doubtful; see the notes after them.", "structure": {"cell": {"a": 8.239}, "sites": [["K", "8c", 0.25, 0.25, 0.25], ["Na", "4a", 0, 0, 0], ["Cr", "4b", 0.5, 0.5, 0.5], ["F", "24e", 0.2682, 0, 0]], "relaxed_in": "r²SCAN+U (U = 1 eV on Cr)", "starting_structure": "a measured one from the Crystallography Open Database"}, "values": {"infrared_active_lines": 4, "strongest_line_cm-1": 543, "its_intensity_km_per_mol": 1266, "total_intensity_km_per_mol": 1964, "highest_polar_longitudinal_frequency_cm-1": 615, "lines": [{"frequency_cm-1": -11, "symmetry": "T1g", "relative_intensity": null, "raman_active": false, "kinetic_energy": "F 100%", "motion": "turns CrF₆ groups"}, {"frequency_cm-1": 112, "symmetry": "T1u", "relative_intensity": 29, "raman_active": false, "kinetic_energy": "K 70%, F 22%"}, {"frequency_cm-1": 114, "symmetry": "T2g", "relative_intensity": null, "raman_active": true, "kinetic_energy": "K 99%"}, {"frequency_cm-1": 186, "symmetry": "T2u", "relative_intensity": null, "raman_active": false, "kinetic_energy": "F 100%", "motion": "bends CrF₆ groups"}, {"frequency_cm-1": 238, "symmetry": "T1u", "relative_intensity": 25, "raman_active": false, "kinetic_energy": "Na 66%, F 32%"}, {"frequency_cm-1": 255, "symmetry": "T2g", "relative_intensity": null, "raman_active": true, "kinetic_energy": "F 99%", "motion": "bends CrF₆ groups"}, {"frequency_cm-1": 317, "symmetry": "T1u", "relative_intensity": 0, "raman_active": false, "kinetic_energy": "F 45%, Cr 31%, Na 23%", "motion": "bends CrF₆ groups"}, {"frequency_cm-1": 461, "symmetry": "Eg", "relative_intensity": null, "raman_active": true, "kinetic_energy": "F 100%", "motion": "stretches Cr–F antisymmetrically"}, {"frequency_cm-1": 543, "symmetry": "T1u", "relative_intensity": 100, "raman_active": false, "kinetic_energy": "F 58%, Cr 41%", "motion": "stretches Cr–F antisymmetrically"}, {"frequency_cm-1": 564, "symmetry": "A1g", "relative_intensity": null, "raman_active": true, "kinetic_energy": "F 100%", "motion": "stretches Cr–F symmetrically"}]}, "ground_state": {"method": "r²SCAN+U", "program": "dft", "energy_above_hull_meV_per_atom": 0, "magnetic_order": "ferromagnetic", "kind_of_order_is_decided_in_this_method": false}, "notes_on_the_results": {"notes": ["The Born charges, as means over directions and each element's atoms, are 1.18 for K, 1.16 for Na, 2.80 for Cr and −1.05 for F. A line's dipole needn't follow from the mean Born charges, since their principal values run from −1.58 to −0.79 for F. A flat surface's strongest phonon polariton, at which the permittivity is −1, lies at 591 cm⁻¹.", "The lowest vibration at Γ, at 11i cm⁻¹, is too near zero to tell whether the crystal would distort.", "The remaining notes are on the crystal's structure and ground state.", "The magnetic order is undecided, since the lowest states are too close to rank with confidence.", "The gap depends on the order: in r²SCAN+U and on the same k-points, another state, with opposed spins and no net moment, has a gap that is 0.07 eV wider."]}, "run_times": {"this_property": ["r²SCAN+U finite-difference Γ-point phonons with their ground state (10 atoms, 4×4×4 k-mesh, spin-polarised): 22 s on 16 vCPUs (Intel Xeon).", "r²SCAN+U single point with Berry-phase polarisation, 7 runs (10 atoms, 4×4×4 k-mesh, spin-polarised): 13 to 27 s each on 4 vCPUs (Intel Xeon), summing to 2.4 min.", "HSE06 single point (10 atoms, 16 k-points, spin-polarised): 6 s on 16 vCPUs (Intel Xeon).", "HSE06 DFPT permittivity and Born charges with their ground state (10 atoms, 16 k-points, further k-points of its own for the field's response, spin-polarised): 54 s on 16 vCPUs (Intel Xeon).", "Together these used 31 vCPU-minutes."]}}